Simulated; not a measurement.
{"material": "amorphous Hf₄₈La₂₉Al₂₃ oxide", "family": "amorphous high-κ oxides", "design": {"base": "Hf", "second": "La", "second_percent": 29, "third": "Al", "third_percent": 23, "fourth": null, "fourth_percent": 0, "nitrogen": 0}, "nominal_atomic_percent": {"Al": 8.39, "Hf": 17.52, "La": 10.58, "O": 63.5}, "method": "One cell of this glass, which learned potentials quenched from the melt and DFT then relaxed. One cell's values scatter about the glass's. Springs kept the hot anions from pairing. So fast a quench leaves more disorder than a real glass has, and the composition may really crystallise or unmix. VASP then calculated the cells in r²SCAN+rVV10 at one k-point, without spin. A learned potential proposes how the ions follow a strain or a field, and directions in which it slides are pinned. That can leave one cell's modulus a fifth too high. The moduli are Voigt's averages, an upper bound. Neighbours are counted within 1.32 times the cation's usual distance to its three nearest anions, and their means are over the cations. The mean bond length averages each kind of bond's median. The formation energy is from the elements' crystals and molecules, with no correction. The electrons' responses are plain r²SCAN's. The spectrum is of independent electrons on a finer mesh, with the empty bands raised by HSE06's shift. Tauc's line is fitted where α is 30,000 to 200,000 per cm, and no gap is given where it ends well below the cells' lowest transitions. The index is at 633 nm, from ε∞ in a finite field, with that spectrum's dispersion.", "check_against_measurements": {"summary": "Against measurements on dense films and bulk glasses of oxides and oxynitrides, this method's mean error, and its root-mean-square error in a change, were: density 1% low and 5% (45 cases); Young's modulus 18% low and 21% (29 cases); index 1% high and 3% (34 cases); dielectric constant κ 3% low and 37% (76 cases); Tauc gap 13% low and 23% (31 cases, and 1 with no value). Over amorphous materials of all sorts, they were 1% high and 2% for 50 bond lengths, and 1% high and 13% for 53 coordination numbers. No formation energy or thermal conductivity was compared.", "properties": {"density": {"bar": "met", "least_change_taken_as_resolved": "12%"}, "Young's modulus": {"bar": "missed, with an error in a change of 21% (23% among films), against a bar of 11% and 64% for predicting no change", "least_change_taken_as_resolved": "26%"}, "refractive index": {"bar": "missed, with an error in a change of 4.1% among films, against a bar of 3.5% and 19% for predicting no change", "least_change_taken_as_resolved": "7%"}, "dielectric constant κ": {"bar": "missed, with an error in a change of 37% (45% among films), against a bar of 15% and 90% for predicting no change", "least_change_taken_as_resolved": "57%"}, "Tauc gap": {"bar": "missed, with an error in a change of 23%, against a bar of 9% and 39% for predicting no change", "least_change_taken_as_resolved": "26%"}, "mean bond length": {"bar": "missed, with an error in a change of 2.7% among films, against a bar of 2% and 22% for predicting no change", "least_change_taken_as_resolved": "4%"}, "mean coordination number": {"bar": "missed, with an error in a change of 13% (15% among films), against a bar of 10% and 69% for predicting no change", "least_change_taken_as_resolved": "17%"}}}, "atoms_in_the_cell": {"Al": 8, "Hf": 17, "La": 10, "O": 61}, "density_g_per_cm3": 7.34, "youngs_modulus_gpa": 127.02, "mean_coordination": 6.286, "mean_bond_length_angstrom": 2.196, "formation_energy_ev_per_atom": -3.649, "static_dielectric_constant": 18.696, "refractive_index": 2.004, "tauc_gap_ev": 5.58, "bulk_modulus_gpa": 115.252, "shear_modulus_gpa": 48.248, "electronic_dielectric_constant": 3.912, "hse06_gap_between_levels_at_gamma_ev": 5.155, "failures": [], "structure_from_the_learned_potential": {"cubic_cell_side_angstrom": 10.853, "positions_angstrom": {"Al": [[1.866, 3.7, 0.238], [3.409, 4.311, 2.965], [7.916, 7.514, 8.657], [6.43, 8.373, 3.217], [3.159, 7.21, 4.057], [0.328, 7.733, 5.882], [4.069, 1.696, 4.634], [7.969, 1.641, 7.334]], "Hf": [[9.323, 0.735, 1.448], [2.54, 0.766, 9.868], [8.652, 6.37, 3.506], [3.858, 8.359, 9.449], [4.263, 4.208, 8.868], [2.774, 6.531, 7.114], [6.716, 0.296, 4.149], [9.712, 5.083, 6.35], [0.122, 8.946, 2.772], [0.593, 9.067, 9.348], [8.636, 8.588, 0.437], [7.532, 4.211, 8.598], [10.493, 1.984, 8.856], [1.599, 1.575, 2.646], [1.874, 3.089, 6.132], [9.329, 3.726, 0.96], [4.635, 0.413, 7.598]], "La": [[5.565, 8.091, 6.012], [10.648, 5.845, 9.328], [6.152, 5.727, 0.887], [6.472, 1.307, 10.348], [1.807, 10.529, 5.958], [6.02, 4.476, 4.973], [1.987, 6.762, 0.975], [9.57, 2.359, 4.594], [8.917, 9.641, 6.392], [3.844, 9.792, 1.817]], "O": [[7.879, 2.298, 1.062], [3.179, 0.557, 3.627], [1.014, 1.581, 4.607], [8.359, 0.936, 3.208], [6.008, 4.014, 10.017], [7.283, 9.195, 4.602], [3.712, 8.379, 7.363], [6.767, 6.692, 4.272], [5.103, 4.616, 2.706], [0.416, 4.727, 0.443], [4.866, 10.158, 9.507], [5.133, 10.54, 5.742], [10.437, 2.554, 2.437], [0.969, 1.782, 7.239], [10.784, 8.286, 0.385], [4.645, 8.141, 3.601], [5.721, 2.068, 4.283], [8.245, 4.981, 2.116], [0.602, 6.278, 7.007], [6.056, 10.067, 2.498], [3.505, 1.646, 6.299], [8.604, 4.693, 4.663], [1.858, 7.363, 9.158], [0.293, 4.073, 5.4], [2.326, 3.361, 1.913], [9.593, 6.991, 5.441], [4.032, 6.212, 5.493], [3.258, 3.314, 4.426], [5.789, 4.284, 7.45], [8.235, 10.489, 10.844], [0.544, 0.164, 9.565], [8.227, 2.4, 9.051], [7.216, 8.552, 7.505], [2.41, 9.442, 10.481], [10.303, 3.979, 8.129], [3.161, 4.751, 10.568], [9.447, 0.689, 7.673], [0.355, 8.99, 7.253], [7.202, 7.463, 10.238], [2.028, 7.715, 5.371], [10.817, 9.277, 4.74], [8.39, 5.982, 7.86], [2.671, 5.882, 3.014], [1.582, 2.561, 9.811], [8.195, 3.358, 6.694], [9.179, 9.572, 2.13], [6.476, 0.994, 7.987], [10.127, 2.035, 10.847], [7.933, 0.841, 5.705], [4.23, 7.559, 0.439], [8.626, 4.884, 10.284], [2.751, 4.425, 7.404], [2.725, 10.623, 8.067], [4.15, 1.98, 9.075], [4.265, 6.292, 8.615], [2.926, 0.951, 0.977], [9.472, 8.219, 9.183], [2.123, 8.424, 2.702], [7.486, 7.594, 1.992], [10.385, 7.048, 2.75], [0.463, 0.062, 2.039]]}}, "structure_relaxed_by_dft": {"cubic_cell_side_angstrom": 10.83, "positions_angstrom": {"Al": [[1.866, 3.693, 0.228], [3.399, 4.263, 2.979], [7.858, 7.497, 8.632], [6.418, 8.356, 3.193], [3.129, 7.2, 4.037], [0.32, 7.73, 5.875], [4.144, 1.516, 4.715], [7.945, 1.625, 7.305]], "Hf": [[9.357, 0.742, 1.411], [2.536, 0.751, 9.878], [8.637, 6.366, 3.497], [3.854, 8.329, 9.452], [4.252, 4.202, 8.843], [2.757, 6.527, 7.115], [6.747, 0.322, 4.069], [9.688, 5.085, 6.334], [0.128, 8.945, 2.774], [0.594, 9.054, 9.337], [8.607, 8.577, 0.417], [7.528, 4.19, 8.585], [10.489, 1.988, 8.816], [1.633, 1.584, 2.679], [1.904, 3.09, 6.09], [9.331, 3.732, 0.979], [4.613, 0.445, 7.615]], "La": [[5.505, 8.114, 5.956], [10.582, 5.861, 9.307], [6.127, 5.707, 0.891], [6.462, 1.283, 10.346], [1.77, 10.528, 5.977], [6.017, 4.445, 4.948], [1.959, 6.721, 0.996], [9.559, 2.362, 4.594], [8.864, 9.613, 6.398], [3.826, 9.761, 1.814]], "O": [[7.888, 2.286, 1.066], [3.13, 0.491, 3.67], [0.993, 1.581, 4.638], [8.401, 0.924, 3.176], [5.993, 4.007, 9.994], [7.245, 9.205, 4.583], [3.731, 8.382, 7.365], [6.753, 6.695, 4.256], [5.083, 4.6, 2.695], [0.415, 4.725, 0.432], [4.804, 10.171, 9.575], [5.017, 10.672, 5.624], [10.451, 2.554, 2.423], [1.025, 1.803, 7.252], [10.752, 8.245, 0.364], [4.629, 8.13, 3.576], [5.728, 2.073, 4.224], [8.218, 4.971, 2.116], [0.588, 6.278, 6.998], [6.061, 10.044, 2.439], [3.518, 1.703, 6.358], [8.593, 4.682, 4.644], [1.869, 7.35, 9.134], [0.299, 4.079, 5.406], [2.32, 3.354, 1.898], [9.562, 6.994, 5.425], [4.023, 6.214, 5.479], [3.258, 3.199, 4.393], [5.774, 4.252, 7.427], [8.251, 10.486, 10.779], [0.533, 0.171, 9.557], [8.192, 2.358, 9.011], [7.138, 8.521, 7.477], [2.384, 9.417, 10.478], [10.247, 3.982, 8.127], [3.166, 4.744, 10.548], [9.479, 0.727, 7.567], [0.332, 8.967, 7.252], [7.15, 7.452, 10.213], [2.024, 7.713, 5.377], [10.776, 9.27, 4.738], [8.357, 5.975, 7.843], [2.648, 5.833, 3.041], [1.595, 2.551, 9.793], [8.174, 3.345, 6.67], [9.179, 9.557, 2.093], [6.511, 0.847, 7.965], [10.113, 2.063, 10.8], [7.89, 0.843, 5.672], [4.21, 7.532, 0.464], [8.597, 4.861, 10.269], [2.739, 4.441, 7.386], [2.724, 10.585, 8.074], [4.164, 1.976, 9.047], [4.271, 6.288, 8.603], [2.944, 0.967, 0.998], [9.418, 8.208, 9.144], [2.12, 8.376, 2.724], [7.491, 7.589, 1.984], [10.372, 7.041, 2.735], [0.505, 0.063, 2.039]]}}, "run_times": ["melt and quench on the learned potential PET-MAD-S 1.6 (with VASP's single points, to correct its pressure), 6 runs (96 to 104 atoms): 4,519 to 7,268 s each on 4 vCPUs (AMD EPYC, Intel Xeon).", "r²SCAN+rVV10 relaxation in VASP, 6 runs (96 to 104 atoms): 409 to 1,961 s each on 16 vCPUs (AMD EPYC, Intel Xeon).", "r²SCAN response to a field in VASP, 4 runs (96 to 104 atoms): 1,260 to 3,441 s each on 16 vCPUs (AMD EPYC).", "r²SCAN+rVV10 force constants in VASP, 4 runs (96 to 104 atoms): 1,060 to 1,599 s each on 16 vCPUs (AMD EPYC).", "r²SCAN+rVV10 elastic constants in VASP, 6 runs (96 to 104 atoms): 1,046 to 2,458 s each on 16 vCPUs (AMD EPYC, Intel Xeon).", "HSE06 levels in VASP, 4 runs (96 to 104 atoms): 301 to 521 s each on 16 vCPUs (AMD EPYC, Intel Xeon).", "r²SCAN optical spectrum in VASP, 4 runs (96 to 104 atoms): 544 to 1,305 s each on 16 vCPUs (AMD EPYC, Intel Xeon)."]}